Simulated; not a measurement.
{"formula": "MgZn3Se4", "space_group": "I-42m", "property": "Seebeck coefficient against doping and temperature", "of": {"carriers": "electrons"}, "method": {"name": "Boltzmann equation at a constant relaxation time, on HSE06's bands with spin–orbit coupling, as our own script fitted them to its levels and r²SCAN's", "program": "The DFT code and BoltzTraP2 26.3.1"}, "notes": ["BoltzTraP2 interpolated the bands from 108 k-points that symmetry leaves distinct, and misses further points near the edges by about 1 meV.", "Each mass is that of one parabolic band with as many electrons and the same conductivity or Seebeck coefficient.", "The values without an axis are for grains of all orientations side by side.", "While one sign of carrier conducts, the coefficient depends on how the relaxation time changes with energy, and not on its length. The second set of values has scattering in proportion to the density of states, which in doped crystals missed measurements by more, nearly always falling short, and sometimes had the wrong sign.", "The highest power factor is sought among the dopings of 10¹⁷ to 10²¹ per cm³ that give the coefficient the carriers' own sign, and leave the Fermi level within 0.5 eV of the gap.", "Doping only moves the Fermi level in the static crystal's bands, which is crude at 10²¹ per cm³. Phonon drag and polarons are left out, and whether the crystal can be so doped or so heated isn't calculated.", "The remaining notes are on the crystal's structure and ground state.", "The gap in r²SCAN is typically 20 to 30% too narrow, by our tests."], "caution": "Some of these results are doubtful; see the notes after them.", "structure": {"cell": {"a": 5.739, "c": 11.464}, "sites": [["Mg", "2a", 0, 0, 0], ["Zn", "2b", 0, 0, 0.5], ["Zn", "4d", 0, 0.5, 0.25], ["Se", "8i", 0.2422, 0.2422, 0.3718]], "relaxed_in": "r²SCAN", "starting_structure": "a calculated one from the Alexandria database"}, "values": {"net_doping_per_cm3": [1e+18, 1e+19, 1e+20, 1e+21], "seebeck_coefficient_microvolt_per_K": {"300 K": [-257, -95, -25, null], "600 K": [-346, -163, -49, null], "900 K": [-401, -212, -73, null]}, "seebeck_coefficient_with_scattering_by_density_of_states_microvolt_per_K": {"300 K": [-210, -61, -9, null], "600 K": [-294, -117, -19, null], "900 K": [-345, -158, -31, null]}, "seebeck_coefficient_by_axis_microvolt_per_K": {"a": {"300 K": [-257, -95, -25, null], "600 K": [-346, -163, -49, null], "900 K": [-401, -212, -73, null]}, "c": {"300 K": [-257, -95, -25, null], "600 K": [-346, -163, -49, null], "900 K": [-401, -212, -73, null]}}, "conductivity_over_relaxation_time_1e18_per_ohm_m_s": {"300 K": [0.17, 1.7, 13, null], "600 K": [0.17, 1.6, 13, null], "900 K": [0.16, 1.5, 12, null]}, "conductivity_over_relaxation_time_by_axis_1e18_per_ohm_m_s": {"a": {"300 K": [0.18, 1.7, 13, null], "600 K": [0.17, 1.6, 13, null], "900 K": [0.16, 1.5, 12, null]}, "c": {"300 K": [0.17, 1.6, 13, null], "600 K": [0.16, 1.6, 13, null], "900 K": [0.15, 1.5, 12, null]}}, "fermi_level_above_the_conduction_band_bottom_eV": {"300 K": [0.0, 0.1, 0.43, null], "600 K": [-0.07, 0.08, 0.42, null], "900 K": [-0.17, 0.04, 0.41, null]}, "conductivity_mass_in_electron_masses": {"300 K": [0.16, 0.17, 0.22, null], "600 K": [0.17, 0.18, 0.22, null], "900 K": [0.18, 0.19, 0.23, null]}, "seebeck_mass_in_electron_masses": {"300 K": [0.16, 0.16, 0.18, null], "600 K": [0.16, 0.16, 0.18, null], "900 K": [0.16, 0.16, 0.18, null]}, "highest_power_factor_over_relaxation_time_1e10_W_per_m_K2_s": {"300 K": 1.6, "600 K": 4.4, "900 K": 7.8}, "doping_at_that_power_factor_per_cm3": {"300 K": 5e+18, "600 K": 2e+19, "900 K": 3e+19}, "seebeck_coefficient_at_that_power_factor_microvolt_per_K": {"300 K": -131, "600 K": -135, "900 K": -136}, "gap_of_these_bands_eV": 2.56}, "ground_state": {"method": "r²SCAN", "program": "dft", "energy_above_hull_meV_per_atom": 11, "magnetic_order": "none"}, "notes_on_the_results": {"notes": ["The bands are r²SCAN's, corrected by a fit to HSE06's own levels at 46 k-points. Near the edges the fit misses a point that is left out of it by about 1 meV, on average.", "The bands have a gap of 2.56 eV, against a gap of 2.06 eV in r²SCAN with spin–orbit coupling.", "Within 0.3 eV of their bottom, the conduction bands have minima at Γ (one valley).", "A null Seebeck coefficient at one doping is where the Fermi level would lie over 0.5 eV beyond the gap, which wasn't calculated."], "on_the_method": {"known_error": "In our only tests with gaps over 1 eV in r²SCAN, on three oxides and TiCoSb, whose gaps reach 2.2 eV, it fell short of all 14 measured coefficients, typically by a third."}}, "run_times": {"this_property": ["r²SCAN+SOC single point with band energies, 3 runs (8 atoms, 75 k-points): from 14 s (bands at 27 k-points) to 26 s (bands at 70 k-points) on 16 vCPUs (AMD EPYC), summing to 58 s.", "r²SCAN+SOC single point with band energies, 2 runs (8 atoms, 75 k-points): 24 s (bands at 5 k-points) and 33 s (bands at 12 k-points) on 4 vCPUs (AMD EPYC).", "Gaussian-process model of a hybrid's correction to the bands, 3 runs: 1 to 2 s each on 4 vCPUs (AMD EPYC), summing to 5 s.", "HSE06+SOC single point with band energies, 2 runs (8 atoms, 16 k-points, light settings): 2.9 min (bands at 18 k-points) and 3.6 min (bands at 23 k-points) on 16 vCPUs (AMD EPYC).", "BoltzTraP2, band interpolation and Boltzmann transport (8 atoms, 12 bands, 108 irreducible k-points): 10 s on 4 vCPUs (AMD EPYC).", "BoltzTraP2, band interpolation and search for valleys (8 atoms, 12 bands, 108 irreducible k-points): 9 s on 4 vCPUs (AMD EPYC).", "Together these used 2.1 vCPU-hours."]}}